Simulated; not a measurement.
{"material": "amorphous SiO₂/largely crystalline HfO₂ with an oxide layer of 75% Mg and 25% Ba", "family": "dipole layers between amorphous silica and largely crystalline hafnia", "design": {"dopant": "Mg", "codopant": "Ba", "share": 25}, "added_cations_1e14_per_cm2": {"Ba": 1.81, "Mg": 5.44}, "method": "Learned potentials made this structure. NEP89 quenched the two films, and PET-MAD relaxed them, and then, with every mass set to 25 u, melted the middle of the stack at 5000 K, held it at 3200 K for 4.5 ps, cooled it to 1400 K in 9 ps and then to 100 K, and relaxed it. r²SCAN at 500 eV (PAW, Γ point, dipole correction) then relaxed it for up to 12 steps, towards 0.12 eV/Å. Atoms tagged 0 stayed where the potentials put them, and those tagged 2 moved as one body. The undoped stacks' and crystalline oxides' values were calculated beforehand in the DFT code, with the same PAW files. A threshold shift is the vacuum step of a blank, which is the same stack with a layer of HfO₂, less this stack's.", "check_against_measurements": "This method missed its check: for six elements, differences between mean shifts were 0.32 V off, where 0.25 was allowed and predicting no change gives 0.44. That supports a large change's direction, and not its size. The other quantities are unchecked. No measured shift was compared for Ba.", "limits": "There is no silicon channel, gate metal or fixed charge, and the layer was put at the interface by hand. The potentials have no explicit long-range electrostatics. PET-MAD's energies favour large dipoles more than r²SCAN's do, so it probably exaggerates differences between layers. The slab's free faces can set its gap. The melt's height is fixed by an assumed volume for each oxide, which the added thickness mostly repeats.", "note": "This is one small glass. Its step scatters from glass to glass by 0.6 to 1.2 V, depending on the layer, so only the mean of many is a prediction. A state's shares are as the DFT code divides it among the atoms, and another division would give other shares.", "zero_of_the_shifts": "The blank only adds HfO₂ to HfO₂, which should shift nothing, yet its vacuum step lies 0.26 ± 0.05 V from that of the stack with no layer, for an unknown cause. So the zero of these shifts is unsure by about that much, and those from the blank were mostly more negative than the measured ones.", "threshold_shift_of_all_cells_V": {"mean": -0.705, "standard_error": 0.079, "cells": 128, "mean_from_the_stack_with_no_layer": -0.441}, "r2SCAN": {"vacuum_step_hafnia_less_silica_eV": -1.245, "slab_gap_eV": 4.032, "highest_filled_state_shares": {"O": 0.94, "Si": 0.04, "Hf": 0.0, "Mg": 0.0, "Ba": 0.02}, "lowest_empty_state_shares": {"O": 0.38, "Si": 0.0, "Hf": 0.62, "Mg": 0.0, "Ba": 0.0}, "threshold_shift_V": 0.329, "largest_force_left_eV_per_angstrom": 0.067, "dopants": {"Ba": {"effective_coordination_number": 5.51, "oxygen_bond_angstrom": 2.725, "share_of_its_oxygens_on_Si": 1.0, "share_of_its_oxygens_on_Hf": 0.33}, "Mg": {"effective_coordination_number": 3.98, "oxygen_bond_angstrom": 2.016, "share_of_its_oxygens_on_Si": 0.37, "share_of_its_oxygens_on_Hf": 0.74}}, "Si_O_Si_bridges": 40, "oxygens_on_one_Si": 16, "O_O_bonds": 0}, "structure_from_the_learned_potentials": {"cell_angstrom": [10.5, 10.5, 29.0], "elements": "O O O O O O O O O O Si O O Si O Si O Si Si Si O O Si O Si Si O O O O O O O O O Si Si Si Si O O O O Si Si Si Si O O O O O O Si O Si Si Si O Si Si O O O Si O O O O O O O O O Hf O O Hf O O O O Hf Hf O Hf Hf O O O O O O O Hf Hf Hf O O O Hf O O O O Hf O O O O O Hf Hf O O O O Hf O O O Hf Hf O O Hf Hf O O O Hf O Hf O O Hf Hf O Hf O Hf O O O O O Mg O Mg Ba Mg Mg O O Mg O Ba O Mg O", "tags": "1111110101100110011011001100011111101000000011001010110101000101010000002122121222221111211211111221122111122212122222112121221122222111112122111111111111111111", "positions_angstrom": [[2.667, 9.026, 12.088], [5.424, 5.041, 12.899], [9.049, 10.155, 10.897], [0.993, 0.572, 10.511], [10.068, 5.066, 11.136], [6.743, 7.765, 16.593], [4.453, 9.65, 7.018], [9.763, 7.664, 13.321], [8.537, 1.467, 6.569], [8.593, 7.114, 10.955], [3.203, 7.591, 12.386], [7.376, 3.233, 5.256], [0.946, 4.693, 7.258], [1.488, 4.363, 16.412], [6.255, 10.487, 10.792], [6.876, 3.673, 9.18], [5.668, 2.308, 6.781], [7.62, 10.356, 11.69], [1.566, 2.147, 10.617], [7.638, 4.477, 6.297], [7.557, 4.717, 10.213], [6.957, 2.136, 9.669], [7.037, 1.801, 6.042], [3.736, 7.984, 9.077], [1.248, 9.76, 16.417], [10.24, 10.275, 9.809], [4.227, 7.091, 6.67], [0.634, 2.072, 6.85], [2.06, 8.692, 7.151], [0.575, 2.839, 11.795], [10.365, 4.178, 16.412], [3.586, 6.54, 11.055], [7.569, 9.006, 12.566], [0.341, 4.85, 13.656], [7.649, 1.115, 12.688], [10.15, 5.696, 7.282], [8.338, 2.22, 13.648], [1.544, 3.213, 7.587], [5.978, 0.838, 9.428], [6.539, 0.26, 5.664], [0.088, 8.867, 8.984], [5.784, 6.479, 8.647], [7.687, 3.846, 7.795], [4.573, 2.698, 7.907], [5.76, 6.575, 12.56], [4.754, 6.992, 9.904], [0.469, 8.68, 7.402], [9.09, 5.178, 6.157], [5.94, 7.125, 11.017], [5.279, 3.87, 8.822], [4.67, 7.593, 13.224], [10.352, 9.984, 6.626], [2.933, 2.138, 11.4], [8.399, 7.611, 12.502], [9.738, 0.863, 8.756], [10.181, 4.084, 12.4], [5.798, 6.813, 7.04], [8.887, 5.685, 10.247], [4.536, 1.378, 8.863], [9.944, 0.983, 7.156], [3.575, 8.362, 7.488], [6.31, 7.594, 19.463], [6.461, 5.6, 6.21], [1.899, 9.347, 17.875], [6.073, 9.755, 6.881], [2.211, 6.697, 13.301], [9.519, 5.755, 8.775], [6.605, 8.215, 6.729], [3.15, 3.108, 7.246], [6.627, 10.364, 8.297], [1.504, 2.949, 9.175], [10.481, 7.232, 6.885], [4.64, 1.064, 21.926], [1.758, 5.974, 16.23], [1.137, 7.785, 23.316], [1.135, 9.039, 21.733], [8.911, 7.571, 18.543], [6.386, 5.2, 22.216], [6.263, 10.123, 20.132], [1.14, 6.313, 21.928], [6.386, 3.826, 23.686], [8.134, 9.041, 21.733], [9.887, 5.202, 22.216], [4.639, 2.533, 23.318], [2.662, 3.547, 15.69], [1.078, 3.228, 19.71], [6.233, 6.115, 17.67], [0.936, 6.955, 18.767], [8.137, 6.316, 21.926], [4.489, 4.84, 18.142], [4.586, 2.15, 17.766], [1.14, 3.788, 21.736], [6.384, 4.878, 20.062], [5.853, 5.045, 16.01], [4.72, 3.479, 19.647], [0.611, 6.831, 14.573], [1.308, 8.714, 19.682], [2.889, 1.386, 23.743], [2.887, 3.827, 23.694], [9.692, 6.953, 16.107], [9.634, 0.852, 18.433], [9.882, 1.387, 23.743], [2.889, 6.637, 23.744], [6.436, 2.39, 19.661], [9.745, 2.258, 19.974], [8.076, 3.628, 19.536], [4.32, 7.361, 17.81], [6.386, 9.077, 23.691], [8.137, 1.069, 21.917], [4.637, 6.316, 21.924], [3.007, 7.606, 20.005], [9.885, 10.451, 22.217], [3.002, 0.886, 18.175], [6.386, 6.634, 23.743], [9.887, 6.637, 23.742], [4.643, 9.04, 21.731], [4.634, 3.788, 21.735], [2.887, 10.451, 22.216], [2.898, 4.923, 20.17], [2.963, 2.345, 19.754], [1.136, 1.064, 21.933], [4.66, 8.763, 19.593], [4.639, 7.785, 23.316], [1.308, 8.708, 15.194], [2.887, 9.078, 23.685], [8.137, 2.535, 23.312], [7.891, 8.826, 19.668], [7.899, 10.126, 18.112], [8.137, 3.793, 21.73], [6.392, 1.384, 23.74], [8.136, 7.785, 23.317], [9.886, 3.828, 23.687], [6.389, 10.448, 22.215], [2.893, 10.187, 20.011], [2.285, 0.491, 16.137], [2.832, 6.122, 18.557], [9.888, 5.933, 17.846], [1.638, 4.36, 18.08], [1.137, 2.537, 23.32], [4.721, 10.03, 17.933], [2.888, 5.199, 22.22], [9.882, 9.078, 23.688], [8.011, 5.043, 17.953], [9.942, 4.813, 19.843], [7.382, 2.948, 14.768], [9.95, 9.883, 19.954], [5.048, 8.651, 16.578], [1.035, 1.603, 18.295], [4.486, 3.697, 16.511], [3.03, 4.193, 12.928], [8.628, 8.544, 16.745], [6.768, 4.75, 14.314], [7.296, 6.602, 13.24], [10.173, 10.065, 16.792], [8.97, 2.892, 16.026], [8.395, 2.292, 17.792], [1.48, 0.282, 13.286], [9.609, 1.718, 14.486], [6.258, 0.877, 18.435], [8.691, 3.524, 12.699]]}, "structure_after_r2SCAN": {"cell_angstrom": [10.5, 10.5, 29.0], "elements": "O O O O O O O O O O Si O O Si O Si O Si Si Si O O Si O Si Si O O O O O O O O O Si Si Si Si O O O O Si Si Si Si O O O O O O Si O Si Si Si O Si Si O O O Si O O O O O O O O O Hf O O Hf O O O O Hf Hf O Hf Hf O O O O O O O Hf Hf Hf O O O Hf O O O O Hf O O O O O Hf Hf O O O O Hf O O O Hf Hf O O Hf Hf O O O Hf O Hf O O Hf Hf O Hf O Hf O O O O O Mg O Mg Ba Mg Mg O O Mg O Ba O Mg O", "tags": "1111110101100110011011001100011111101000000011001010110101000101010000002122121222221111211211111221122111122212122222112121221122222111112122111111111111111111", "positions_angstrom": [[2.773, 8.788, 12.11], [5.56, 4.779, 12.578], [9.012, 10.069, 10.843], [1.042, 0.43, 10.432], [10.078, 4.914, 11.112], [6.742, 6.963, 16.315], [4.453, 9.65, 7.018], [9.739, 7.374, 13.357], [8.537, 1.467, 6.569], [8.631, 7.027, 10.954], [3.188, 7.303, 12.327], [7.376, 3.233, 5.256], [0.946, 4.693, 7.258], [1.526, 3.617, 16.089], [6.207, 10.372, 10.729], [6.876, 3.673, 9.18], [5.668, 2.308, 6.781], [7.571, 10.179, 11.615], [1.604, 1.998, 10.526], [7.638, 4.477, 6.297], [7.563, 4.695, 10.216], [6.951, 2.13, 9.681], [7.037, 1.801, 6.042], [3.736, 7.984, 9.077], [1.271, 9.084, 16.186], [10.216, 10.241, 9.787], [4.227, 7.091, 6.67], [0.634, 2.072, 6.85], [2.06, 8.692, 7.151], [0.569, 2.603, 11.668], [10.403, 3.474, 16.199], [3.635, 6.364, 10.944], [7.6, 8.865, 12.553], [0.384, 4.425, 13.582], [7.517, 0.95, 12.577], [10.15, 5.696, 7.282], [8.362, 1.95, 13.494], [1.544, 3.213, 7.587], [5.978, 0.838, 9.428], [6.539, 0.26, 5.664], [0.088, 8.867, 8.984], [5.784, 6.479, 8.647], [7.687, 3.846, 7.795], [4.573, 2.698, 7.907], [5.776, 6.363, 12.465], [4.764, 6.985, 9.877], [0.469, 8.68, 7.402], [9.09, 5.178, 6.157], [5.915, 7.164, 11.032], [5.279, 3.87, 8.822], [4.604, 7.171, 13.289], [10.352, 9.984, 6.626], [2.981, 1.954, 11.287], [8.399, 7.448, 12.51], [9.738, 0.863, 8.756], [10.188, 3.816, 12.276], [5.798, 6.813, 7.04], [8.921, 5.609, 10.246], [4.536, 1.378, 8.863], [9.944, 0.983, 7.156], [3.575, 8.362, 7.488], [6.304, 6.693, 19.164], [6.461, 5.6, 6.21], [1.871, 8.566, 17.62], [6.073, 9.755, 6.881], [2.14, 6.306, 13.025], [9.519, 5.755, 8.775], [6.605, 8.215, 6.729], [3.15, 3.108, 7.246], [6.627, 10.364, 8.297], [1.504, 2.949, 9.175], [10.481, 7.232, 6.885], [4.65, 0.084, 21.643], [1.856, 5.227, 15.986], [1.148, 6.805, 23.032], [1.145, 8.059, 21.449], [8.849, 6.682, 18.28], [6.396, 4.221, 21.932], [6.248, 9.206, 19.835], [1.15, 5.334, 21.645], [6.396, 2.846, 23.402], [8.144, 8.061, 21.45], [9.897, 4.222, 21.932], [4.649, 1.554, 23.034], [2.646, 2.802, 15.262], [1.138, 2.368, 19.401], [6.234, 5.315, 17.386], [0.939, 6.076, 18.487], [8.147, 5.337, 21.642], [4.559, 4.005, 17.902], [4.595, 1.336, 17.463], [1.151, 2.808, 21.452], [6.421, 3.947, 19.806], [5.667, 4.417, 15.676], [4.752, 2.585, 19.354], [0.625, 6.322, 14.416], [1.329, 7.82, 19.402], [2.899, 0.406, 23.46], [2.897, 2.847, 23.411], [9.734, 6.221, 15.91], [9.651, 0.001, 18.202], [9.893, 0.408, 23.46], [2.899, 5.658, 23.46], [6.446, 1.469, 19.369], [9.756, 1.39, 19.719], [8.079, 2.719, 19.255], [4.309, 6.522, 17.503], [6.397, 8.098, 23.408], [8.148, 0.089, 21.634], [4.648, 5.336, 21.641], [3.019, 6.693, 19.703], [9.895, 9.471, 21.933], [3.044, 0.042, 17.94], [6.396, 5.655, 23.459], [9.897, 5.657, 23.458], [4.654, 8.06, 21.447], [4.645, 2.809, 21.451], [2.897, 9.472, 21.932], [2.855, 3.988, 19.87], [3.01, 1.434, 19.505], [1.146, 0.084, 21.649], [4.651, 7.868, 19.27], [4.649, 6.805, 23.032], [1.48, 8.076, 14.975], [2.898, 8.098, 23.401], [8.147, 1.555, 23.028], [7.875, 7.951, 19.393], [7.926, 9.261, 17.843], [8.148, 2.813, 21.446], [6.402, 0.404, 23.457], [8.147, 6.806, 23.033], [9.896, 2.849, 23.404], [6.4, 9.469, 21.932], [2.927, 9.256, 19.743], [2.292, -0.162, 15.956], [2.854, 5.244, 18.244], [9.854, 5.098, 17.604], [1.806, 3.423, 17.72], [1.147, 1.557, 23.036], [4.72, 9.163, 17.606], [2.898, 4.219, 21.937], [9.892, 8.099, 23.405], [7.986, 4.133, 17.595], [9.962, 3.921, 19.5], [7.418, 2.616, 14.64], [9.955, 8.969, 19.675], [4.98, 7.766, 16.164], [1.054, 0.74, 18.088], [4.461, 2.914, 16.213], [3.182, 3.939, 12.798], [8.602, 7.766, 16.477], [6.783, 4.384, 14.081], [7.274, 6.436, 13.195], [10.183, 9.346, 16.48], [8.889, 2.324, 15.926], [8.394, 1.419, 17.547], [1.61, 0.122, 13.261], [9.624, 1.339, 14.255], [6.276, -0.028, 18.125], [8.689, 3.282, 12.573]]}, "run_times": ["melt and quench of 2 cells with the learned potential PET-MAD, 64 runs (160 atoms): 1,922 to 4,741 s each on 4 vCPUs (AMD EPYC, Intel Xeon).", "r²SCAN relaxation, 128 runs (160 atoms): 96 to 1,049 s each on 16 vCPUs (AMD EPYC, Intel Xeon).", "HSE06 single point, 4 runs (160 atoms): 416 to 700 s each on 16 vCPUs (AMD EPYC, Intel Xeon)."]}